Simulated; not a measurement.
{"formula": "NdAl3(BO3)4", "space_group": "C2/c", "property": "effective masses", "method": {"name": "r²SCAN without spin–orbit coupling or phonons, as the bare bands' conductivity masses, averaged over each edge's carriers at 300 K", "program": "Our DFT code and BoltzTraP2 26.3.1"}, "notes": ["A carrier's mass is the harmonic mean over directions.", "The distance to the next band is the least at one k-point, among the states within 0.1 eV of the edge.", "Real 4f levels, which are left out, can lie within the gap, and then take the place of a band edge.", "The remaining notes are on the crystal's structure and ground state.", "Nd is calculated as trivalent, with its 4f electrons held in the core, so their moment and levels are left out. Its PAW file is pslibrary's, regenerated with an added f projector that was set by agreement with VASP.", "The gap in r²SCAN is usually too narrow, but the 4f levels that are left out, above all Pr's and Tb's, can really lie inside a wide gap, and make the real one narrower still."], "caution": "Some of these results are doubtful; see the notes after them.", "values": {"electron_mass_mₑ": 2.0, "electron_masses_by_direction_mₑ": {"at 3° from c": 0.95, "along b": 3.0, "at 3° from the normal to the bc plane": 7.7}, "electron_density_of_states_mass_mₑ": 3.0, "effective_density_of_conduction_states_at_300_K_per_cm3": 1.3e+20, "conduction_bottom_at": "Γ", "distance_to_the_next_conduction_band_eV": 0.43, "hole_mass_mₑ": 5.0, "hole_masses_by_direction_mₑ": {"along b": 2.5, "at 2° from [101]": 6.2, "at 21° from a": 34}, "hole_density_of_states_mass_mₑ": 5.9, "effective_density_of_valence_states_at_300_K_per_cm3": 3.6e+20, "valence_top_at": "Γ", "distance_to_the_next_valence_band_eV": 0.0}, "structure": {"cell": {"a": 7.262, "b": 9.364, "c": 11.132, "beta": 103.38}, "sites": [["Nd", "4e", 0, 0.0374, 0.25], ["Al", "4e", 0, 0.5894, 0.25], ["Al", "8f", 0.0556, 0.2505, 0.5286], ["B", "8f", 0.1929, 0.3151, 0.2221], ["B", "8f", 0.2483, 0.4711, 0.9943], ["O", "8f", 0.0613, 0.2435, 0.1369], ["O", "8f", 0.0956, 0.099, 0.9387], ["O", "8f", 0.0951, 0.3978, 0.9256], ["O", "8f", 0.1602, 0.2628, 0.7053], ["O", "8f", 0.187, 0.4581, 0.2423], ["O", "8f", 0.2494, 0.1191, 0.4963]], "relaxed_in": "r²SCAN", "starting_structure": "a calculated one from the Materials Project"}, "ground_state": {"method": "r²SCAN", "program": "our DFT code", "energy_above_hull_meV_per_atom": 0, "magnetic_order_without_4f_moments": "none"}, "notes_on_the_results": {"on_the_method": {"known_error": "We have no test on bands as narrow as its holes', whose masses depend strongly on the functional, and whose real carriers often hop as small polarons."}}, "run_times": {"this_property": ["Our DFT code, r²SCAN single point with band energies, 6 runs (40 atoms, 30 k-points): from 12 s (bands at 42 k-points) to 51 s (bands at 320 k-points) on 16 vCPUs (AMD EPYC), summing to 3.1 min.", "BoltzTraP2, band interpolation and Boltzmann transport (40 atoms, 8 bands, 647 irreducible k-points): 24 s on 4 vCPUs (AMD EPYC).", "Together these used 52 vCPU-minutes."]}}